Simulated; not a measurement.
{"formula": "Ga2AlAsSe3", "space_group": "Cm", "property": "Pockels effect", "method": {"name": "r²SCAN perturbation theory for χ⁽²⁾, the Raman tensors and the Born charges, and r²SCAN+rVV10 finite displacements for the vibrations at Γ, in a clamped cell at 0 K and at low optical frequency", "program": "The DFT code, with our own scripts for combining those by Veithen, Gonze and Ghosez's formula", "known_error": "In our tests on three crystals whose gaps in r²SCAN are under 1.5 eV, CdSe's r was 0.9 times the measured one, GaAs's 1.4 times, and CuCl's had the wrong sign."}, "notes": ["r is in Voigt's notation, with x along a, y along b and z normal to both. Symmetry gives the entries that aren't listed, and all change sign in the inverted crystal.", "Each largest value is over all polarisations of the light and directions of the field. The field's sense, which isn't given, is the one that makes r positive, and its parts' signs follow that.", "A field E changes the refractive index n by −n³rE/2.", "The electrons' and the ions' parts are given for the six largest entries only."], "caution": "The crystal's structure or ground state is in some doubt; see the notes after the results.", "values": {"largest_r_pm_per_V": 3.2, "largest_n3r_pm_per_V": 63.4, "largest_n3r_over_the_permittivity_along_the_field_pm_per_V": 6.51, "of_the_largest_r": {"light_polarised": "at θ = 30° from z and φ = 180° from x", "field": "at θ = 38° from z and φ = 180° from x", "electrons_part_pm_per_V": 3.17, "ions_part_pm_per_V": 0.03, "clamped_permittivity_along_the_field": 9.73, "vibrations_that_give_most": [{"frequency_cm-1": 64, "part_pm_per_V": 0.32, "kinetic_energy": "65% on Se and 20% on Ga"}, {"frequency_cm-1": 171, "part_pm_per_V": 0.31, "kinetic_energy": "85% on Se"}, {"frequency_cm-1": 262, "part_pm_per_V": -0.29, "kinetic_energy": "52% on Ga, 36% on As and 12% on Se"}]}, "r_pm_per_V": {"r42": 2.39, "r23": 2.21, "r31": 2.01, "r53": 1.83, "r11": -1.14, "r33": -1.09, "r51": -0.85, "r21": 0.8, "r13": -0.56, "r62": 0.5}, "electrons_parts_pm_per_V": {"r42": 2.32, "r23": 2.26, "r31": 1.82, "r53": 1.85, "r11": -2.05, "r33": -1.17}, "ions_parts_pm_per_V": {"r42": 0.07, "r23": -0.05, "r31": 0.19, "r53": -0.02, "r11": 0.9, "r33": 0.09}, "refractive_indices_for_light_polarised": {"at θ = 72° from z and φ = 0° from x": 2.674, "at θ = 18° from z and φ = 180° from x": 2.705, "along b": 2.738}}, "structure": {"cell": {"a": 13.002, "b": 3.873, "c": 6.789, "beta": 99.18}, "sites": [["Ga", "2a", 0, 0, 0], ["Ga", "2a", 0.4921, 0, 0.5077], ["Al", "2a", 0.2289, 0, 0.7672], ["As", "2a", 0.4212, 0, 0.8173], ["Se", "2a", 0.1817, 0, 0.0811], ["Se", "2a", 0.681, 0, 0.548], ["Se", "2a", 0.9214, 0, 0.3102]], "relaxed_in": "r²SCAN+rVV10", "starting_structure": "a calculated one, made by putting other elements into a structure from the Materials Project or the Crystallography Open Database and relaxing it with the learned potential PET-OMat"}, "ground_state": {"method": "r²SCAN+rVV10", "program": "dft", "energy_above_hull_meV_per_atom": 28, "magnetic_order": "none"}, "notes_on_the_results": {"notes": ["The electrons' response keeps r²SCAN's own gap, which is about 0.9 eV on its k-mesh, though a mesh can miss the band edges. The cell is clamped, as above its acoustic resonances, so the part that a piezoelectric strain adds is left out.", "The product n³r is largest for about the same light and field as r.", "The ratio of n³r to the clamped permittivity along the field is largest for about the same light and field as r.", "The remaining notes are on the crystal's structure and ground state.", "At its size, the gap in r²SCAN+rVV10 is typically 20 to 40% too narrow, by our tests, and can be under half the real one."]}, "run_times": {"this_property": ["r²SCAN DFPT Raman tensors and χ⁽²⁾ with their ground state (7 atoms, 144 k-points, 726-point k-mesh for the density and further k-points of its own for the field's response): 4.5 min on 16 vCPUs (AMD EPYC).", "r²SCAN+rVV10 finite-difference Γ-point phonons with their ground state (7 atoms, 128 k-points): 87 s on 16 vCPUs (AMD EPYC).", "r²SCAN DFPT permittivity and Born charges with their ground state (7 atoms, 128 k-points, 363-point k-mesh for the density and further k-points of its own for the field's response): 92 s on 16 vCPUs (AMD EPYC).", "Together these used 2.0 vCPU-hours."]}}